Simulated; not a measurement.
{"formula": "ZnSe", "space_group": "P6_3mc", "property": "Bader charges", "method": {"name": "r²SCAN, with Bader's analysis of the density", "program": "our DFT code", "known_error": "In our tests on over 100 crystals, our DFT code's and VASP's mean charges of an element differed by 0.01 e in the median, and by about 0.3 e at most, in perchlorates, where our DFT code's match a calculation with all the electrons."}, "notes": ["A Bader charge is not an oxidation state: in a salt it's usually smaller, and in an alloy it also counts how the atoms share the space.", "Our own script averages the atoms' charges, and gives any maximum of the density on a bond between two like atoms of a non-metal or metalloid to those atoms.", "The remaining notes are on the crystal's structure and ground state.", "A crystal with this formula and space group has been made, but this one began from another, predicted structure, and needn't have the same arrangement of atoms.", "The gap in r²SCAN is typically 20 to 30% too narrow, by our tests."], "values": {"mean_charges_e": {"Zn": 0.84, "Se": -0.84}, "mean_basin_volumes_Å3": {"Zn": 14.6, "Se": 30.9}}, "structure": {"cell": {"a": 4.004, "c": 13.112}, "sites": [["Zn", "2a", 0, 0, 0], ["Zn", "2b", "1/3", "2/3", 0.2498], ["Se", "2a", 0, 0, 0.187], ["Se", "2b", "1/3", "2/3", 0.4374]], "relaxed_in": "r²SCAN", "starting_structure": "a calculated one from the Alexandria database"}, "ground_state": {"method": "r²SCAN", "program": "our DFT code", "energy_above_hull_meV_per_atom": 0, "magnetic_order": "none"}, "run_times": {"this_property": ["Our DFT code, r²SCAN single point with Bader charges (8 atoms, 243 k-points): 13 s on 4 vCPUs (AMD EPYC)."]}}